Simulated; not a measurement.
{"formula": "Ti(H2PO4)(PO4)", "space_group": "P2_1/c", "property": "relaxed structure and formation energy", "method": {"name": "r²SCAN+rVV10", "program": "dft", "known_error": "On layered crystals in our tests, it missed measured formation enthalpies by 0.08 eV per atom and volumes by 1.9% on average. Its competing phases and elements may have used any of our builds. Put on one zero, their energies agreed within 0.13 meV per atom in nine of ten, but about one magnetic run in fifty ended in another state."}, "notes": ["The hull is built from a list of measured and predicted phases of these elements, in the same method. Most of those were relaxed by a learned potential and then loosely by DFT, which in a few left the potential's cell as it was.", "In our tests the cohesive energies of 22 transition metals missed by 0.4 eV per atom on average, and a compound carries its elements' errors in proportion.", "A label such as H1 counts that element's sites, in the structure's order.", "Our list of phases has no other structure of this formula, so none was compared.", "In a wide-gap oxide of Ti, V, Nb, Ta, Mo or W, the gap in r²SCAN+rVV10 is typically 0 to 15% below the measured edge of absorption, by our tests."], "structure": {"cell": {"a": 5.148, "b": 6.302, "c": 18.375, "beta": 89.25}, "sites": [["Ti", "4e", 0.2386, 0.2245, 0.1679], ["H", "4e", 0.1649, 0.6928, 0.0571], ["H", "4e", 0.379, 0.1458, 0.4417], ["P", "4e", 0.2362, 0.6782, 0.9394], ["P", "4e", 0.2761, 0.7728, 0.7147], ["O", "4e", 0.0292, 0.2637, 0.5772], ["O", "4e", 0.0713, 0.7718, 0.7758], ["O", "4e", 0.2196, 0.0698, 0.4289], ["O", "4e", 0.2416, 0.5784, 0.6658], ["O", "4e", 0.2457, 0.5337, 0.1655], ["O", "4e", 0.304, 0.7216, 0.0218], ["O", "4e", 0.4527, 0.2714, 0.7519], ["O", "4e", 0.4582, 0.7256, 0.3973]], "relaxed_in": "r²SCAN+rVV10", "before_relaxation": {"source": "a calculated one from the Materials Project", "space_group": "P2_1/c", "cell": {"a": 5.252, "b": 6.404, "c": 18.733, "beta": 90.16}, "sites": [["Ti", "4e", 0.2381, 0.2479, 0.1688], ["H", "4e", 0.1771, 0.6784, 0.0559], ["H", "4e", 0.3901, 0.1553, 0.4441], ["P", "4e", 0.2477, 0.6647, 0.9386], ["P", "4e", 0.2667, 0.7475, 0.7145], ["O", "4e", 0.0132, 0.2474, 0.5813], ["O", "4e", 0.0549, 0.7455, 0.7717], ["O", "4e", 0.2303, 0.0811, 0.4305], ["O", "4e", 0.2384, 0.5536, 0.6664], ["O", "4e", 0.2444, 0.5592, 0.1661], ["O", "4e", 0.3083, 0.7165, 0.0207], ["O", "4e", 0.4703, 0.2453, 0.7482], ["O", "4e", 0.4733, 0.7445, 0.3993]]}}, "values": {"formation_energy_eV_per_atom": -2.347, "energy_above_hull_meV_per_atom": 9, "cohesive_energy_eV_per_atom": 5.38, "band_gap_eV": 3.31, "gap_is_direct": false, "least_direct_gap_eV": 3.35, "density_g_per_cm3": 2.67, "volume_Å3_per_atom": 11.46, "magnetic_order": "none", "dimensions_of_bonding": 2, "is_polar": false, "nearest_neighbours_Å": {"H–O": 0.98, "P–O": 1.5, "Ti–O": 1.89}, "neighbours": {"Ti": "6 O at 1.89 to 2.00 Å [TiO₆ octahedron, angles 86 to 93°]", "H1": "1 O at 0.98 Å, facing 1 O at 2.14 Å (O–H···O 145°)", "H2": "1 O at 0.98 Å, facing 1 O at 1.83 Å (O–H···O 165°)", "P1 and P2": "4 O at 1.50 to 1.58 Å", "O1, O2, O4, O5, O7 and O8": "1 P at 1.50 to 1.53 Å and 1 Ti at 1.89 to 2.00 Å (P–O–Ti 133 to 166°)", "O3 and O6": "1 H at 0.98 Å and 1 P at 1.58 Å"}, "lowest_mixture_of_other_formulas": [{"formula": "Ti(HPO4)2·H2O", "space_group": "P2_1/c", "share_of_atoms": 0.615, "formation_energy_eV_per_atom": -2.125, "structure_is_from": "the Materials Project"}, {"formula": "TiP2O7", "space_group": "P2_1/c", "share_of_atoms": 0.385, "formation_energy_eV_per_atom": -2.725, "structure_is_by_analogy": true}], "energy_above_that_mixture_meV_per_atom": 9}, "measured": ["Measured on Ti(HPO4)2 (γ): density 2.6 g/cm³.", "Measured on Ti(HPO4)2 (α): density 2.44 g/cm³."], "notes_on_the_results": {"notes": ["DFT reaches this structure both by itself and after a learned potential has taken the relaxation's first steps. No distortion of lower symmetry was looked for, except any that an order of spins or orbitals brings, so the crystal may be unstable against one.", "Through its 6 O, Ti shares corners with 6 P. Through its 4 O, P1 shares corners with 2 Ti. Through its 4 O, P2 shares corners with 4 Ti.", "The strongest bonds, judged by their lengths, form layers, and the shortest contact between those is H–O at 1.83 Å. Between atoms other than H it is O–O at 2.79 Å.", "The formation energy is relative to ω-Ti (lower in r²SCAN+rVV10 than its usual form), H₂ molecules, black P (measured enthalpies usually start from red P or else from white P, which lies higher) and O₂ molecules.", "The relaxed crystal is itself among the listed phases, one from the Materials Project, and the Materials Project or the COD lists a sample in its space group.", "No moments survive from a start with parallel spins.", "The band gap is indirect, from the zone-boundary point k = (0.5, 0, 0) to a point near k = (0, 0.22, 0). The least direct gap lies at Γ. Here k is in the reciprocal axes of the conventional cell."]}, "run_times": {"relaxation_and_ground_state": ["The learned potential PET-MAD, first guess at the structure, which DFT may not use (52 atoms): 22 s on 4 vCPUs (AMD EPYC).", "r²SCAN+rVV10 single point, 2 runs (52 atoms, 16 k-points, spin-polarised): 13 to 16 s each on 16 vCPUs (AMD EPYC).", "r²SCAN+rVV10 relaxation, 3 runs (52 atoms): from 17 s (12 k-points, 8 steps) to 29 s (16 k-points, 10 steps) on 16 vCPUs (AMD EPYC), summing to 69 s.", "r²SCAN+rVV10 single point with band energies, 2 runs (52 atoms, 16 k-points): 18 s (bands at 29 k-points) and 25 s (bands at 58 k-points) on 16 vCPUs (AMD EPYC).", "Together these used 39 vCPU-minutes."]}}